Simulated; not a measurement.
{"formula": "Sr2SmCu2TaO8", "space_group": "P4/mmm", "property": "infrared spectrum", "method": {"name": "r²SCAN, from the harmonic vibrations at Γ and the Born charges, with those charges from Berry phases, and with the electronic permittivity in HSE06", "program": "our DFT code", "known_error": "In our tests of r²SCAN on 200 measured infrared and Raman lines of 41 crystals, half of the frequencies were within 1.6% and nine in ten within 7%, soft ones worst, but no intensity was compared with a measurement; none of those tests used our PAW files with 4f in the core or was on a magnet."}, "notes": ["In our tests HSE06's electronic permittivity was 5% below the measured one in MnO, and 7 to 25% below PBEsol+U's in four oxides.", "By symmetry, the optical modes are 4A1g + B1g + 5Eg, seen in Raman spectra alone; 6A2u + 8Eu, seen in infrared spectra alone; and 2B2u, seen in neither.", "Only a few kinds of bond are examined in naming a mode's motion, so it may also stretch others.", "The lines are at their harmonic, transverse frequencies. Stability away from Γ wasn't calculated. Intensities are areas, averaged over directions and for a mole of the formula as it's written. A relative one has the largest as 100, and is null where symmetry forbids the line. Brackets give the direction of the field that is absorbed. Only the main shares of the kinetic energy are given.", "The values leave out spin–orbit coupling.", "The remaining notes are on the crystal's structure and ground state.", "A real form can lie above another if it is made at high pressure or temperature. DFT can also misrank two forms, as r²SCAN puts rutile above anatase, and hcp Co above bcc.", "Sm is calculated as trivalent, with its 4f electrons held in the core, so their moment and levels are left out. Its PAW file is pslibrary's, regenerated with an added f projector that was set by agreement with VASP.", "Sm's empty 4f level may really lie below the conduction band, and narrow the gap.", "The ground state's values with spin–orbit coupling are our DFT code's without it, plus the changes that VASP finds in r²SCAN, since our DFT code can't add it with our PAW files that hold 4f electrons in the core.", "r²SCAN can choose the wrong magnetic order, or give one to a crystal that really has none."], "caution": "Some of these results are doubtful; see the notes after them.", "values": {"infrared_active_lines": 14, "strongest_line_cm-1": 672, "its_intensity_km_per_mol": 3043, "total_intensity_km_per_mol": 14454, "highest_polar_longitudinal_frequency_cm-1": 786, "lines": [{"frequency_cm-1": 41, "symmetry": "Eu (⊥ c)", "relative_intensity": 44, "raman_active": false, "kinetic_energy": "O 55%, Sr 32%"}, {"frequency_cm-1": 60, "symmetry": "Eu (⊥ c)", "relative_intensity": 9, "raman_active": false, "kinetic_energy": "Sm 38%, Ta 26%, Sr 21%"}, {"frequency_cm-1": 67, "symmetry": "Eg", "relative_intensity": null, "raman_active": true, "kinetic_energy": "Sr 92%"}, {"frequency_cm-1": 94, "symmetry": "A2u (∥ c)", "relative_intensity": 15, "raman_active": false, "kinetic_energy": "Ta 33%, Sr 31%, O 23%"}, {"frequency_cm-1": 126, "symmetry": "Eu (⊥ c)", "relative_intensity": 44, "raman_active": false, "kinetic_energy": "O 37%, Ta 35%, Sr 17%"}, {"frequency_cm-1": 131, "symmetry": "A2u (∥ c)", "relative_intensity": 5, "raman_active": false, "kinetic_energy": "Sr 35%, Cu 31%"}, {"frequency_cm-1": 141, "symmetry": "Eg", "relative_intensity": null, "raman_active": true, "kinetic_energy": "Cu 69%, O 23%"}, {"frequency_cm-1": 145, "symmetry": "Eu (⊥ c)", "relative_intensity": 26, "raman_active": false, "kinetic_energy": "O 46%, Sm 27%, Cu 22%"}, {"frequency_cm-1": 151, "symmetry": "A1g", "relative_intensity": null, "raman_active": true, "kinetic_energy": "Cu 89%"}, {"frequency_cm-1": 156, "symmetry": "A1g", "relative_intensity": null, "raman_active": true, "kinetic_energy": "Sr 91%"}, {"frequency_cm-1": 171, "symmetry": "Eu (⊥ c)", "relative_intensity": 13, "raman_active": false, "kinetic_energy": "O 70%, Cu 19%"}, {"frequency_cm-1": 190, "symmetry": "A2u (∥ c)", "relative_intensity": 6, "raman_active": false, "kinetic_energy": "Cu 50%, Sm 37%"}, {"frequency_cm-1": 192, "symmetry": "B2u", "relative_intensity": null, "raman_active": false, "kinetic_energy": "O 100%"}, {"frequency_cm-1": 218, "symmetry": "B2u", "relative_intensity": null, "raman_active": false, "kinetic_energy": "O 100%"}, {"frequency_cm-1": 270, "symmetry": "A2u (∥ c)", "relative_intensity": 52, "raman_active": false, "kinetic_energy": "O 61%, Sm 17%"}, {"frequency_cm-1": 271, "symmetry": "Eg", "relative_intensity": null, "raman_active": true, "kinetic_energy": "O 99%"}, {"frequency_cm-1": 323, "symmetry": "B1g", "relative_intensity": null, "raman_active": true, "kinetic_energy": "O 100%"}, {"frequency_cm-1": 324, "symmetry": "Eu (⊥ c)", "relative_intensity": 54, "raman_active": false, "kinetic_energy": "O 81%, Cu 19%"}, {"frequency_cm-1": 363, "symmetry": "Eg", "relative_intensity": null, "raman_active": true, "kinetic_energy": "O 87%"}, {"frequency_cm-1": 402, "symmetry": "A2u (∥ c)", "relative_intensity": 0, "raman_active": false, "kinetic_energy": "O 86%"}, {"frequency_cm-1": 423, "symmetry": "A1g", "relative_intensity": null, "raman_active": true, "kinetic_energy": "O 97%"}, {"frequency_cm-1": 553, "symmetry": "Eg", "relative_intensity": null, "raman_active": true, "kinetic_energy": "O 89%", "motion": "stretches Cu–O"}, {"frequency_cm-1": 555, "symmetry": "Eu (⊥ c)", "relative_intensity": 55, "raman_active": false, "kinetic_energy": "O 89%", "motion": "stretches Cu–O"}, {"frequency_cm-1": 604, "symmetry": "A2u (∥ c)", "relative_intensity": 52, "raman_active": false, "kinetic_energy": "O 92%", "motion": "stretches Ta–O and Cu–O"}, {"frequency_cm-1": 672, "symmetry": "Eu (⊥ c)", "relative_intensity": 100, "raman_active": false, "kinetic_energy": "O 99%", "motion": "stretches Ta–O"}, {"frequency_cm-1": 727, "symmetry": "A1g", "relative_intensity": null, "raman_active": true, "kinetic_energy": "O 99%", "motion": "stretches Ta–O and Cu–O"}]}, "structure": {"cell": {"a": 3.905, "c": 11.61}, "sites": [["Sr", "2g", 0, 0, 0.2998], ["Sm", "1a", 0, 0, 0], ["Cu", "2h", 0.5, 0.5, 0.141], ["Ta", "1d", 0.5, 0.5, 0.5], ["O", "2e", 0, 0.5, 0.5], ["O", "2h", 0.5, 0.5, 0.331], ["O", "4i", 0, 0.5, 0.1291]], "relaxed_in": "r²SCAN", "starting_structure": "a calculated one from the Materials Project"}, "ground_state": {"method": "r²SCAN", "program": "our DFT code", "energy_above_hull_meV_per_atom": 20, "magnetic_order_without_4f_moments": "antiferromagnetic"}, "notes_on_the_results": {"notes": ["The Born charges, as means over directions and each element's atoms, are 2.65 for Sr, 3.87 for Sm, 2.04 for Cu, 7.61 for Ta and −2.61 for O. A line's dipole needn't follow from the mean Born charges, since their principal values run from 1.29 to 2.42 for Cu and from −5.97 to −1.55 for O.", "The polar mode at 41 cm⁻¹ is so soft that a small error in the forces would move it far.", "The remaining notes are on the crystal's structure and ground state.", "The crystal lies 20 meV per atom above another structure of this formula, one from the Materials Project in space group I4/mcm.", "Without a U, the gap in r²SCAN of a compound with moments on an open d shell can be several times too narrow."]}, "run_times": {"this_property": ["Our DFT code, r²SCAN finite-difference Γ-point phonons with their ground state, 2 runs (28 atoms, spin-polarised): 25 min (64 k-points) and 56 min (294 k-points) on 16 vCPUs (AMD EPYC).", "Our DFT code, r²SCAN single point with Berry-phase polarisation, 19 runs (28 atoms, 196 k-points, spin-polarised): 27 s to 2.2 min each on 16 vCPUs (AMD EPYC), summing to 20 min.", "Our DFT code, HSE06 single point (28 atoms, 32 k-points, spin-polarised): 9.0 min on 16 vCPUs (AMD EPYC).", "Our DFT code, HSE06 DFPT permittivity and Born charges with their ground state (28 atoms, 32 k-points, spin-polarised): 20 min on 32 vCPUs (AMD EPYC).", "Together these used 40 vCPU-hours."]}}